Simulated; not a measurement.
{"formula": "Ag2InGaSe4", "space_group": "I-4", "property": "second-order optical susceptibility", "method": {"name": "r²SCAN perturbation theory to third order, for the electrons at low frequency with the ions held, on the structure from r²SCAN+rVV10", "program": "The DFT code, with our own scripts for the figures over directions", "known_error": "The error of these figures isn't known, since our tests against measurement counted no such run."}, "notes": ["The response has local fields but no excitons, and keeps r²SCAN's own gap, which is about 0.6 eV on its k-mesh, though a mesh can miss the band edges.", "The remaining notes are on the crystal's structure and ground state.", "r²SCAN+rVV10 puts Cu's and Ag's filled d levels too high, so such a compound's gap is typically 0.6 to 1.1 eV too narrow, and can close."], "caution": "Some of these results are doubtful; see the notes after them.", "structure": {"cell": {"a": 6.048, "c": 11.377}, "sites": [["Ag", "2a", 0, 0, 0], ["Ag", "2c", 0, 0.5, 0.25], ["In", "2b", 0, 0, 0.5], ["Ga", "2d", 0, 0.5, 0.75], ["Se", "8g", 0.2316, 0.2643, 0.6312]], "relaxed_in": "r²SCAN+rVV10", "starting_structure": "a calculated one from the Materials Project"}, "values": {"powder_d_pm_per_V": null, "largest_d_with_pump_and_harmonic_polarised_alike_pm_per_V": null}, "ground_state": {"method": "r²SCAN+rVV10", "program": "dft", "energy_above_hull_meV_per_atom": 1, "magnetic_order": "none"}, "notes_on_the_results": {"notes": ["This run failed a check, so its figures are only in these notes, as calculated, and aren't given as values. In r²SCAN+rVV10 the least direct gap is only 0.61 eV, under our limit of 0.7 eV, below which a response of third order depends strongly on the gap, and may not be converged.", "d = χ⁽²⁾/2 in pm/V, with x, y and z along a, b and c: d₁₄ = +46.6, d₃₁ = −21.6, and symmetry gives the rest.", "Kurtz and Perry's root mean square over orientations, as for a powder, is 43.4 pm/V. With the pump and its harmonic polarised alike, d reaches 59.3 pm/V, at θ = 55° from z and φ = −33° from x.", "The electrons' refractive index at low frequency is 2.830 for light polarised across c and 2.832 along it. Miller's ratio, the powder's d over the cube of the mean susceptibility of 7.01, is 0.126 pm/V. The run bounds its own numerical error at 0.15 pm/V in an entry of d."]}, "run_times": {"this_property": ["r²SCAN DFPT Raman tensors and χ⁽²⁾ with their ground state (8 atoms, 4×4×4 k-mesh, 7×7×7 k-mesh for the density and further k-points of its own for the field's response): 13 min on 16 vCPUs (AMD EPYC)."]}}